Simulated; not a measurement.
{"formula": "Li4GeO4", "space_group": "Cmcm", "property": "vacancy", "of": {"defect": "Li vacancy", "site": ["Li", "8g", 0.1474, 0.2721, 0.25], "charge": 0}, "method": {"name": "r²SCAN supercell, relaxed in a fixed cell", "program": "dft", "known_error": "In 25 pure metals the vacancy's energy was 0.3 eV from the measured one on average and up to 1.1 eV off, and five vacancies other than O's in compounds with a gap were 0.2 to 1.1 eV too low; no alloy or metallic compound was checked, and of magnetic compounds only two oxides, whose O vacancies were 0.3 and 0.9 eV too high."}, "notes": ["It is in a supercell of 108 atoms that repeats every 9.8 Å.", "In the compound the chemical potential of Li is at most its element's, and wherever it is lower, the vacancy costs less by as much.", "Only the neutral defect was calculated, though in a crystal with a gap a charged one may cost less.", "An element's sites are numbered in the order in which the structure lists them.", "The remaining notes are on the crystal's structure and ground state.", "The gap in r²SCAN is typically 20 to 30% too narrow, by our tests."], "caution": "Some of these results are doubtful; see the notes after them.", "values": {"formation_energy_with_its_atom_put_in_its_element_eV": 4.64, "the_same_with_no_atom_moved_eV": 5.35, "element_as": "bcc Li (space group Im-3m)", "change_of_net_moment_muB": 1.0}, "structure": {"cell": {"a": 7.754, "b": 7.307, "c": 6.038}, "sites": [["Li", "8e", 0.1612, 0, 0], ["Li", "8g", 0.1474, 0.2721, 0.25], ["Ge", "4c", 0, 0.6601, 0.25], ["O", "8f", 0, 0.2042, 0.5067], ["O", "8g", 0.1951, 0.5366, 0.25]], "relaxed_in": "r²SCAN", "starting_structure": "a measured one from the Crystallography Open Database"}, "ground_state": {"method": "r²SCAN", "program": "dft", "energy_above_hull_meV_per_atom": 0, "magnetic_order": "none"}, "notes_on_the_results": {"notes": ["Of the sites that DFT relaxed, the cheapest is Li2.", "Relaxing moves the nearest atoms: 4 O by 0.06 to 0.18 Å outwards; 1 Li by 1.11 Å inwards. The distances that shorten by 0.4 Å or more, to under 3.6 Å, are 1 Ge–Li from 3.06 to 2.62 Å, 1 Li–O from 3.28 to 2.19 Å, 2 Li–Li from 3.46 to 2.98 Å, 2 Li–Li from 4.39 to 3.19 Å, 1 Li–O from 3.91 to 3.31 Å and 2 Li–O from 4.26 to 3.55 Å.", "The crystal's gap in r²SCAN is 5.04 eV, and the vacancy leaves 1.0 holes in the valence band or near it. Electrons or holes crowd the band of so small a cell, and an estimate of that, 0.03 eV, has been taken off the energy.", "Many real oxides, nitrides and halides trap a hole on one or two anions beside a cation's vacancy, and a functional without exact exchange tends to spread it. So such a vacancy's empty levels may lie much deeper in the gap, and nothing here shows that it is a shallow acceptor.", "A learned potential (PET-OMat) gave DFT its first guesses, and found no other low minimum by pushing the atoms around this vacancy. From the undistorted crystal, DFT reached the same energy. Also relaxed: Li1, 0.63 eV higher (its largest move is Li's 0.19 Å).", "The remaining notes are on the crystal's structure and ground state.", "Learned potentials relaxed some other structures of this formula and put them higher, and DFT didn't calculate them, so one may still be lower."]}, "run_times": {"this_property": ["The learned potential PET-OMat, relaxations of a supercell with a vacancy (107 atoms, 2 defect positions): 67 s on 16 vCPUs (Intel Xeon).", "r²SCAN relaxation in a fixed cell, 7 runs (9 k-points): from 36 s (107 atoms, 5 steps) to 1.8 min (107 atoms, spin-polarised, 7 steps) on 16 vCPUs (Intel Xeon), summing to 7.4 min.", "r²SCAN single point, 9 runs (107 atoms, spin-polarised): from 37 s (9 k-points) to 2.4 min (18 k-points) on 16 vCPUs (Intel Xeon), summing to 11 min.", "r²SCAN single point, 2 runs (18 atoms): 6 s (54 k-points) and 7 s (108 k-points) on 4 vCPUs (Intel Xeon).", "Together these used 5.2 vCPU-hours.", "Its runs, timed or not, include those on the perfect crystal, but not any shared ones behind its element's energy."]}}